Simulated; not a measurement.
{"formula": "TaNb6Ni6", "space_group": "R-3m", "property": "relaxed structure and formation energy", "method": {"name": "r²SCAN", "program": "dft", "known_error": "On magnetic metals in our tests, it missed measured formation enthalpies by 0.08 eV per atom and volumes by 2% on average. Its competing phases and elements may have used any of our builds. Put on one zero, their energies agreed within 0.13 meV per atom in nine of ten, but about one magnetic run in fifty ended in another state."}, "notes": ["A learned potential took the relaxation's first steps, and DFT finished it. No distortion of lower symmetry was looked for, except any that an order of spins or orbitals brings, so the crystal may be unstable against one.", "The values with spin–orbit coupling rest on a further run, with no atom moved and the spins started along c. All the others leave it out.", "The hull is built from a list of measured and predicted phases of these elements, in the same method. Most of those were relaxed by a learned potential and then loosely by DFT, which in a few left the potential's cell as it was.", "In our tests the cohesive energies of 22 transition metals missed by 0.4 eV per atom on average, and a compound carries its elements' errors in proportion.", "The states at the Fermi level are averaged over about 0.1 eV.", "A label such as Nb1 counts that element's sites, in the structure's order.", "The formation energy is relative to bcc Ta, bcc Nb and ferromagnetic fcc Ni.", "Our list of phases has no other structure of this formula, so none was compared."], "caution": "Some of these results are doubtful; see the notes after them.", "structure": {"cell": {"a": 4.907, "c": 26.784}, "sites": [["Ta", "3a", 0, 0, 0], ["Nb", "6c", 0, 0, 0.1642], ["Nb", "6c", 0, 0, 0.3472], ["Nb", "6c", 0, 0, 0.4514], ["Ni", "18h", 0.1634, 0.8366, 0.7445]], "relaxed_in": "r²SCAN", "before_relaxation": {"source": "a guess, made by putting other elements into another crystal's structure, and relaxing or resizing it with learned potentials", "space_group": "R-3m", "cell": {"a": 4.935, "c": 26.756}, "sites": [["Ta", "3a", 0, 0, 0], ["Nb", "6c", 0, 0, 0.165], ["Nb", "6c", 0, 0, 0.3452], ["Nb", "6c", 0, 0, 0.4512], ["Ni", "18h", 0.1642, 0.8358, 0.7452]]}}, "values": {"formation_energy_eV_per_atom": -0.225, "energy_above_hull_meV_per_atom": 0, "cohesive_energy_eV_per_atom": 5.95, "band_gap_eV": 0.0, "states_at_fermi_level_per_eV_per_atom": 0.89, "unenhanced_sommerfeld_coefficient_mJ_per_K2_per_mol_of_atoms": 2.1, "density_g_per_cm3": 9.73, "volume_Å3_per_atom": 14.32, "magnetic_order": "ferromagnetic", "kind_of_order_is_decided_in_this_method": false, "net_moment_μB_per_formula_unit": 1.42, "formation_energy_with_spin_orbit_eV_per_atom": -0.226, "band_gap_with_spin_orbit_eV": 0.0, "states_at_fermi_level_with_spin_orbit_per_eV_per_atom": 0.9, "dimensions_of_bonding": 3, "is_polar": false, "nearest_neighbours_Å": {"Ni–Ni": 2.41, "Ta–Ni": 2.54, "Nb–Nb": 2.6, "Nb–Ni": 2.68}, "neighbours": {"Ta": "6 Ni at 2.54 Å and 6 Nb at 2.86 Å [icosahedron]", "Nb1": "6 Ni (3 at 2.73 and 3 at 2.81 Å) and 9 Nb (3 at 2.84, 3 at 3.09 and 3 at 3.15 Å)", "Nb2": "4 Nb (1 at 2.79 and 3 at 2.93 Å), 9 Ni (3 at 2.82 and 6 at 2.99 Å) and 3 Ta at 2.86 Å", "Nb3": "8 Nb at 2.60 to 3.15 Å and 6 Ni at 2.68 Å", "Ni": "4 Ni (2 at 2.41 and 2 at 2.50 Å), 1 Ta at 2.54 Å and 7 Nb at 2.68 to 2.99 Å [icosahedron]"}, "lowest_mixture_of_other_formulas": [{"formula": "Nb2Ni", "space_group": "I4/mcm", "share_of_atoms": 0.692, "formation_energy_eV_per_atom": -0.169, "structure_is_by_analogy": true}, {"formula": "TaNi3", "space_group": "I4/mmm", "share_of_atoms": 0.308, "formation_energy_eV_per_atom": -0.341, "structure_is_from": "the Materials Project"}], "energy_above_that_mixture_meV_per_atom": -2}, "notes_on_the_results": {"notes": ["Another state ties with parallel spins, which are shown by convention.", "The relaxed crystal is itself among the listed phases, one built by analogy with a form of TaNb₆Co₆.", "The magnetic order is undecided, since the lowest states are too close to rank with confidence. DFT often gives a metal weak moments that the real one lacks, so this one's may not be real."]}, "run_times": {"relaxation_and_ground_state": ["The learned potential PET-OMat, first guess at the structure, which DFT may not use (13 atoms): 8 s on 4 vCPUs (AMD EPYC).", "r²SCAN single point, 6 runs (13 atoms): from 12 s (196 k-points, light settings) to 44 s (196 k-points, spin-polarised, light settings) on 4 vCPUs (AMD EPYC), summing to 2.4 min.", "r²SCAN single point, 13 runs (spin-polarised): from 15 s (13 atoms, 196 k-points, light settings) to 1.9 min (26 atoms, 128 k-points, light settings) on 16 vCPUs (AMD EPYC), summing to 7.8 min.", "r²SCAN relaxation, 2 runs (13 atoms): 13 s (512 k-points, 4 steps) and 24 s (256 k-points, spin-polarised, 6 steps) on 16 vCPUs (AMD EPYC).", "r²SCAN single point with band energies (13 atoms, 512 k-points, bands at 150 k-points, spin-polarised): 34 s on 16 vCPUs (AMD EPYC).", "r²SCAN single point with density of states (13 atoms, 108 k-points, 864-point k-mesh for the density of states, spin-polarised): 14 s on 16 vCPUs (AMD EPYC).", "r²SCAN+SOC single point with density of states (13 atoms, 108 k-points, 864-point k-mesh for the density of states): 43 s on 16 vCPUs (AMD EPYC).", "Together these used 2.8 vCPU-hours."]}}